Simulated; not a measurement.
{"material": "amorphous Ge₃₀As₇S₃₅Te₂₈", "family": "infrared chalcogenide glasses", "design": {"base": "S", "second": "Ge", "second_percent": 30, "third": "As", "third_percent": 7, "fourth": "Te", "fourth_percent": 28}, "nominal_atomic_percent": {"As": 7.0, "Ge": 30.0, "S": 35.0, "Te": 28.0}, "method": "One cell of this glass, which learned potentials quenched from the melt and DFT then relaxed. One cell's values scatter about the glass's. The melts were cooled under a load, which was chosen to bring six trial glasses near their measured densities. So fast a quench leaves more disorder than a real glass has, and the composition may really crystallise or unmix. VASP then calculated the cells in r²SCAN+rVV10 at one k-point, without spin. A cell counts as relaxed if no force is over 0.15 eV/Å. A learned potential proposes how the ions follow a strain or a field, and directions in which it slides are pinned. That can leave one cell's modulus a fifth too high. The moduli are Voigt's averages, an upper bound. Neighbours are counted within 0.4 Å of the sum of their covalent radii but not across four-membered rings, and their means are over the atoms. The mean bond length averages each kind of bond's median. The formation energy is from the elements' crystals and molecules, whose runs had their own cutoff and k-meshes, with no correction. The electrons' responses are plain r²SCAN's. The spectrum is of independent electrons on a finer mesh, with the empty bands raised by HSE06's shift. Tauc's line is fitted where α is 100,000 to 400,000 per cm. The index is at 1550 nm, from that spectrum alone. The index leaves out the defects' absorption, below the Tauc gap or under 0.25 eV in r²SCAN. A nearly gapless cell's index can be a fifth from the others'.", "check_against_measurements": {"summary": "Against measurements on chalcogenide films and glasses, this method's mean error, and its root-mean-square error in a change, were: density 3% low and 4% (32 cases, and 1 with no value); Young's modulus 14% low and 20% (32 cases); index 7% high and 11% (18 cases); dielectric constant κ 4% high and 24% (8 cases, and 2 with no value); Tauc gap 22% low and 29% (27 cases). Over amorphous materials of all sorts, they were 1% high and 2% for 50 bond lengths, and 1% high and 13% for 53 coordination numbers. Between like materials the Tauc gap did no better than predicting no change. There were too few cases to judge dielectric constant κ. No formation energy or thermal conductivity was compared.", "properties": {"density": {"bar": "met", "least_change_taken_as_resolved": "10%"}, "Young's modulus": {"bar": "missed, with an error in a change of 20%, against a bar of 13% and 44% for predicting no change", "least_change_taken_as_resolved": "22%"}, "refractive index": {"bar": "missed, with an error in a change of 11%, against a bar of 3.5% and 22% for predicting no change", "least_change_taken_as_resolved": "13%"}, "mean bond length": {"bar": "missed, with an error in a change of 2.7% among films, against a bar of 2% and 22% for predicting no change", "least_change_taken_as_resolved": "4%"}, "mean coordination number": {"bar": "missed, with an error in a change of 13% (15% among films), against a bar of 10% and 69% for predicting no change", "least_change_taken_as_resolved": "17%"}}, "failed": {"Tauc gap, between like materials": "an error in a change of 29%, against a bar of 9% and 24% for predicting no change"}}, "atoms_in_the_cell": {"As": 8, "Ge": 30, "S": 35, "Te": 28}, "density_g_per_cm3": 4.086, "youngs_modulus_gpa": 21.797, "mean_coordination": 2.713, "mean_bond_length_angstrom": 2.434, "formation_energy_ev_per_atom": -0.117, "static_dielectric_constant": 14.028, "refractive_index": 3.038, "tauc_gap_ev": 0.842, "bulk_modulus_gpa": 16.482, "shear_modulus_gpa": 8.517, "electronic_dielectric_constant": 8.754, "hse06_gap_between_levels_at_gamma_ev": 0.859, "failures": [], "structure_from_the_learned_potential": {"cubic_cell_side_angstrom": 14.455, "positions_angstrom": {"As": [[1.127, 0.903, 1.903], [4.441, 10.947, 11.801], [5.168, 14.103, 10.552], [10.468, 0.436, 9.523], [3.43, 13.179, 12.081], [3.721, 10.441, 9.483], [6.183, 13.464, 2.946], [13.863, 3.752, 3.802]], "Ge": [[12.952, 5.978, 11.361], [6.655, 5.485, 8.419], [1.844, 6.445, 10.964], [7.686, 13.591, 0.962], [5.936, 9.254, 3.508], [6.607, 10.16, 7.084], [9.29, 2.908, 4.621], [13.732, 14.123, 4.715], [11.408, 5.646, 5.187], [8.025, 10.001, 0.834], [12.291, 11.101, 5.066], [6.111, 3.608, 5.808], [13.779, 7.922, 6.113], [9.922, 8.336, 6.735], [1.931, 9.674, 2.409], [7.086, 6.506, 1.427], [10.503, 13.948, 5.903], [9.299, 3.682, 1.311], [5.616, 1.412, 2.895], [4.653, 12.581, 8.621], [0.522, 7.314, 3.913], [10.002, 11.756, 11.968], [10.626, 11.829, 14.356], [0.657, 8.379, 9.995], [2.408, 0.38, 8.837], [0.804, 3.193, 9.883], [13.467, 11.771, 2.037], [13.444, 1.78, 12.221], [10.456, 8.771, 10.787], [7.037, 2.663, 1.291]], "S": [[8.66, 10.108, 6.218], [12.54, 5.562, 3.257], [12.873, 11.851, 14.356], [1.28, 2.153, 11.744], [3.323, 13.67, 7.164], [12.224, 0.926, 5.764], [13.145, 7.39, 9.639], [7.237, 11.77, 14.108], [2.089, 4.935, 9.333], [1.012, 1.923, 8.031], [12.922, 13.856, 2.643], [6.164, 7.042, 3.413], [10.562, 3.84, 6.198], [9.929, 13.565, 1.152], [9.248, 5.931, 1.618], [6.571, 12.349, 7.523], [10.214, 9.777, 0.681], [10.523, 12.251, 4.455], [14.052, 12.212, 5.835], [12.046, 9.512, 6.703], [10.567, 2.646, 2.821], [7.572, 4.248, 4.187], [9.889, 7.228, 4.791], [7.089, 0.982, 14.205], [4.105, 1.448, 9.815], [0.379, 5.84, 12.567], [8.691, 9.986, 11.591], [7.001, 8.216, 14.395], [1.207, 11.786, 2.136], [7.859, 10.277, 3.039], [2.114, 8.884, 4.466], [5.064, 9.781, 5.465], [12.689, 10.003, 3.185], [4.804, 2.0, 4.885], [12.764, 6.083, 6.89]], "Te": [[1.469, 1.019, 4.516], [0.516, 7.826, 1.306], [12.634, 3.608, 10.16], [8.964, 3.204, 11.74], [10.82, 3.151, 13.738], [7.333, 2.911, 7.968], [4.154, 6.985, 12.025], [1.285, 9.016, 7.567], [12.893, 14.254, 10.375], [1.438, 12.971, 10.376], [4.133, 13.122, 1.34], [8.877, 14.02, 11.423], [5.822, 8.825, 9.136], [5.594, 4.761, 10.811], [8.278, 0.613, 5.238], [2.676, 9.498, 13.141], [14.321, 3.141, 1.274], [5.555, 4.62, 0.441], [11.052, 7.039, 12.781], [8.062, 5.845, 11.838], [4.732, 5.608, 6.574], [12.028, 10.932, 10.517], [4.374, 10.05, 1.56], [0.188, 10.012, 11.987], [1.58, 5.038, 4.564], [3.603, 1.549, 1.085], [10.215, 12.737, 8.103], [9.245, 7.122, 8.992]]}}, "structure_relaxed_by_dft": {"cubic_cell_side_angstrom": 14.482, "positions_angstrom": {"As": [[1.08, 0.919, 1.876], [4.642, 11.151, 11.717], [5.155, 14.337, 10.513], [10.459, 0.354, 9.424], [3.478, 13.313, 12.053], [3.743, 10.618, 9.498], [6.216, 13.501, 2.952], [13.874, 3.73, 3.948]], "Ge": [[12.925, 5.981, 11.397], [6.576, 5.517, 8.558], [1.815, 6.441, 11.08], [7.731, 13.646, 0.974], [5.956, 9.396, 3.502], [6.614, 10.243, 7.083], [9.242, 2.871, 4.74], [13.771, 14.086, 4.707], [11.413, 5.573, 5.355], [8.096, 10.031, 0.831], [12.376, 11.018, 5.051], [6.078, 3.636, 5.914], [13.978, 7.722, 6.064], [10.045, 8.458, 6.77], [1.982, 9.629, 2.273], [7.113, 6.558, 1.544], [10.529, 13.889, 5.844], [9.267, 3.665, 1.4], [5.611, 1.427, 2.934], [4.706, 12.742, 8.612], [0.332, 7.318, 3.574], [9.972, 11.757, 12.024], [10.676, 11.888, 14.387], [0.692, 8.376, 10.07], [2.371, 0.463, 8.779], [0.723, 3.22, 9.859], [13.582, 11.747, 1.987], [13.27, 1.8, 12.09], [10.376, 8.741, 10.948], [7.014, 2.687, 1.319]], "S": [[8.663, 10.134, 6.181], [12.382, 5.383, 3.352], [12.926, 11.904, 14.341], [1.104, 2.134, 11.729], [3.329, 13.762, 7.124], [12.235, 0.868, 5.731], [13.159, 7.454, 9.738], [7.312, 11.821, 14.12], [2.086, 4.939, 9.419], [0.928, 1.983, 7.974], [12.993, 13.823, 2.622], [6.153, 7.169, 3.492], [10.519, 3.763, 6.338], [9.981, 13.618, 1.172], [9.256, 5.9, 1.777], [6.672, 12.432, 7.611], [10.294, 9.826, 0.686], [10.623, 12.192, 4.39], [14.131, 12.174, 5.807], [12.131, 9.529, 6.761], [10.452, 2.511, 2.904], [7.556, 4.259, 4.293], [9.9, 7.183, 4.948], [7.142, 1.009, 14.232], [4.015, 1.615, 9.75], [0.304, 5.702, 12.609], [8.625, 9.973, 11.717], [7.115, 8.192, 14.455], [1.298, 11.795, 2.002], [7.939, 10.321, 3.031], [2.054, 8.824, 4.302], [5.073, 10.093, 5.404], [12.83, 9.954, 3.136], [4.856, 1.959, 4.955], [12.793, 6.008, 7.027]], "Te": [[1.468, 0.978, 4.462], [0.989, 7.888, 0.737], [12.583, 3.682, 10.053], [9.086, 3.138, 11.757], [10.846, 3.11, 13.879], [7.27, 2.911, 8.075], [4.16, 7.035, 12.062], [1.371, 8.862, 7.65], [12.88, 14.258, 10.273], [1.484, 13.025, 10.347], [4.188, 13.168, 1.329], [8.889, 14.024, 11.372], [5.74, 8.871, 9.092], [5.486, 4.641, 10.981], [8.26, 0.563, 5.399], [2.806, 9.647, 13.126], [14.287, 3.17, 1.386], [5.515, 4.705, 0.615], [10.988, 6.952, 12.86], [7.983, 5.706, 11.838], [4.664, 5.617, 6.64], [11.947, 10.821, 10.551], [4.465, 10.158, 1.486], [0.303, 10.153, 11.952], [1.506, 5.133, 4.624], [3.593, 1.615, 1.135], [10.315, 12.643, 8.044], [9.401, 7.228, 8.981]]}}, "run_times": ["melt and quench on a learned NEP in LAMMPS, and an anneal on PET-MAD-S 1.6, 6 runs (99 to 101 atoms): 911 to 1,229 s each on 4 vCPUs (AMD EPYC).", "r²SCAN+rVV10 relaxation in VASP, 6 runs (99 to 101 atoms): 568 to 1,774 s each on 16 vCPUs (AMD EPYC, Intel Xeon).", "r²SCAN response to a field in VASP, 4 runs (99 to 101 atoms): 1,938 to 3,094 s each on 16 vCPUs (AMD EPYC).", "r²SCAN+rVV10 force constants in VASP, 4 runs (99 to 101 atoms): 505 to 975 s each on 16 vCPUs (AMD EPYC).", "r²SCAN+rVV10 elastic constants in VASP, 6 runs (99 to 101 atoms): 833 to 1,406 s each on 16 vCPUs (AMD EPYC, Intel Xeon).", "HSE06 levels in VASP, 4 runs (99 to 101 atoms): 183 to 191 s each on 16 vCPUs (AMD EPYC, Intel Xeon).", "r²SCAN optical spectrum in VASP, 4 runs (99 to 101 atoms): 649 to 965 s each on 16 vCPUs (AMD EPYC, Intel Xeon)."]}